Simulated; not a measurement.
{"formula": "TlPdRhF6", "space_group": "P312", "property": "effective masses", "method": {"name": "r²SCAN without spin–orbit coupling or phonons, as the bare bands' conductivity masses, averaged over each edge's carriers at 300 K", "program": "The DFT code and BoltzTraP2 26.3.1"}, "notes": ["A carrier's mass is the harmonic mean over directions.", "The distance to the next band is the least at one k-point, among the states within 0.1 eV of the edge.", "Spin–orbit coupling on its heavy atoms can change the masses markedly.", "The moments are held in their order, which a real crystal may have lost at 300 K. Another order, even of nearly the same energy, can halve or double a heavy mass.", "Values are capped at 50 mₑ. A heavier mass is only rough, and the interpolation's noise can make it far too light.", "The remaining notes are on the crystal's structure and ground state.", "r²SCAN can choose the wrong magnetic order, or give one to a crystal that really has none."], "caution": "Some of these results are doubtful; see the notes after them.", "structure": {"cell": {"a": 5.55, "c": 5.955}, "sites": [["Tl", "1a", 0, 0, 0], ["Pd", "1d", "1/3", "2/3", 0.5], ["Rh", "1f", "2/3", "1/3", 0.5], ["F", "6l", 0.3745, 0.0278, 0.6837]], "relaxed_in": "r²SCAN", "starting_structure": "a calculated one from the Alexandria database"}, "values": {"electron_mass_mₑ": "over 50", "electron_masses_by_direction_mₑ": {"in the ab plane": "over 50", "along c": "over 50"}, "electron_density_of_states_mass_mₑ": 33, "effective_density_of_conduction_states_at_300_K_per_cm3": 4.7e+21, "distance_to_the_next_conduction_band_of_its_spin_eV": 0.0, "hole_mass_mₑ": 4.7, "hole_masses_by_direction_mₑ": {"in the ab plane": 6.6, "along c": 3.0}, "hole_density_of_states_mass_mₑ": 5.9, "effective_density_of_valence_states_at_300_K_per_cm3": 3.6e+20, "distance_to_the_next_valence_band_of_its_spin_eV": 0.05}, "ground_state": {"method": "r²SCAN", "program": "dft", "energy_above_hull_meV_per_atom": 26, "magnetic_order": "antiferromagnetic"}, "notes_on_the_results": {"notes": ["Electrons: 62 mₑ in the ab plane and 870 along c, with a harmonic mean of 90. Their density-of-states mass, with all bands and valleys, is 32.7 mₑ. At the edge's own wavevector, the next band of its spin lies 0.04 eV higher. Among the states within 0.1 eV of the edge, that vertical distance falls to zero.", "The gap of these bands, 1.57 eV, is well under HSE06's, 3.19, so their edges may be other states than the real ones, or have other shapes.", "The magnetic cell is twice as large as the crystal's primitive cell. That folds the bands, so the next band can be the same one, brought from another wavevector.", "The remaining notes are on the crystal's structure and ground state.", "Without a U, the gap in r²SCAN of a compound with moments on an open d shell can be several times too narrow."], "on_the_method": {"known_error": "We have no test on magnets or on bands as narrow as its electrons' and holes', whose masses depend strongly on the functional, and whose real carriers often hop as small polarons."}}, "run_times": {"this_property": ["r²SCAN single point with band energies, 5 runs (18 atoms, 196 k-points, spin-polarised): from 13 s (bands at 35 k-points) to 3.0 min (bands at 320 k-points) on 16 vCPUs, summing to 6.6 min.", "BoltzTraP2, band interpolation and Boltzmann transport (18 atoms, 16 bands, 137 irreducible k-points): 8 s on 4 vCPUs (AMD EPYC).", "Together these used 1.8 vCPU-hours."]}}